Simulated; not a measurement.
{"formula": "NiInZrTe3", "space_group": "P2_1/m", "property": "relaxed structure and formation energy", "method": {"name": "r²SCAN+rVV10", "program": "dft"}, "notes": ["A learned potential took the relaxation's first steps, and DFT finished it. No distortion of lower symmetry was looked for, except any that an order of spins or orbitals brings, so the crystal may be unstable against one.", "The values with spin–orbit coupling rest on a further run, with no atom moved. All the others leave it out.", "The hull is built from a list of measured and predicted phases of these elements, in the same method. Most of those were relaxed by a learned potential and then loosely by DFT, which in a few left the potential's cell as it was.", "In our tests the cohesive energies of 22 transition metals missed by 0.4 eV per atom on average, and a compound carries its elements' errors in proportion.", "The states at the Fermi level are averaged over about 0.1 eV.", "A label such as Te1 counts that element's sites, in the structure's order.", "Our list of phases has no other structure of this formula, so none was compared."], "values": {"formation_energy_eV_per_atom": -0.596, "energy_above_hull_meV_per_atom": 89, "cohesive_energy_eV_per_atom": 4.1, "band_gap_eV": 0.0, "states_at_fermi_level_per_eV_per_atom": 0.43, "unenhanced_sommerfeld_coefficient_mJ_per_K2_per_mol_of_atoms": 1.02, "density_g_per_cm3": 6.6, "volume_Å3_per_atom": 27.16, "magnetic_order": "none", "formation_energy_with_spin_orbit_eV_per_atom": -0.589, "band_gap_with_spin_orbit_eV": 0.0, "states_at_fermi_level_with_spin_orbit_per_eV_per_atom": 0.41, "dimensions_of_bonding": 3, "is_polar": false, "nearest_neighbours_Å": {"Ni–Te": 2.54, "Zr–Te": 2.82, "In–Te": 3.2}, "neighbours": {"Ni": "4 Te (3 at 2.54 and 1 at 2.55 Å), 2 Ni at 2.87 Å and 2 Zr at 3.03 Å [NiTe₄ tetrahedron, angles 94 to 120°]", "In": "7 Te at 3.20 to 3.47 Å", "Zr": "6 Te at 2.82 to 3.00 Å and 2 Ni at 3.03 Å [ZrTe₆ octahedron, angles 83 to 101°]", "Te1": "1 Ni at 2.55 Å, 2 Zr at 2.87 Å and 3 In (2 at 3.31 and 1 at 3.47 Å)", "Te2": "3 Zr (2 at 2.95 and 1 at 3.00 Å) and 2 In at 3.20 Å", "Te3": "3 Ni at 2.54 Å, 1 Zr at 2.82 Å and 2 In at 3.35 Å"}, "shortest_distances_of_other_pairs_Å": {"In–In": 3.93, "Zr–Zr": 3.93}, "lowest_mixture_of_other_formulas": [{"formula": "Ni5Zr3Te6", "space_group": "Cm", "share_of_atoms": 0.467, "formation_energy_eV_per_atom": -0.702, "structure_is_from": "our own calculations"}, {"formula": "InTe", "space_group": "R3m", "share_of_atoms": 0.333, "formation_energy_eV_per_atom": -0.439, "structure_is_by_analogy": true}, {"formula": "ZrTe2", "space_group": "P-3m1", "share_of_atoms": 0.2, "formation_energy_eV_per_atom": -1.057, "structure_is_from": "the Materials Project"}], "energy_above_that_mixture_meV_per_atom": 89}, "structure": {"cell": {"a": 9.091, "b": 3.933, "c": 9.763, "beta": 111}, "sites": [["Ni", "2e", 0.0897, 0.25, 0.1037], ["In", "2e", 0.2254, 0.25, 0.7442], ["Zr", "2e", 0.7011, 0.25, 0.6753], ["Te", "2e", 0.0877, 0.25, 0.364], ["Te", "2e", 0.5476, 0.25, 0.3468], ["Te", "2e", 0.7908, 0.25, 0.9838]], "relaxed_in": "r²SCAN+rVV10", "before_relaxation": {"source": "a calculated one from the Alexandria database", "space_group": "P2_1/m", "cell": {"a": 9.381, "b": 3.942, "c": 9.94, "beta": 112.23}, "sites": [["Ni", "2e", 0.0894, 0.25, 0.1033], ["In", "2e", 0.2255, 0.25, 0.7393], ["Zr", "2e", 0.7014, 0.25, 0.6753], ["Te", "2e", 0.0918, 0.25, 0.3632], ["Te", "2e", 0.543, 0.25, 0.3484], ["Te", "2e", 0.7938, 0.25, 0.9838]]}}, "notes_on_the_results": {"notes": ["Through its 4 Te, Ni shares edges with 2 Ni, 3 In and 2 Zr, and corners with 2 Ni (Ni–Te–Ni 102°), 3 In and 1 Zr. Through its 7 Te, In shares faces with 2 In, edges with 3 Ni, 2 In and 4 Zr, and corners with 3 Ni and 6 Zr. Through its 6 Te, Zr shares edges with 2 Ni, 4 In and 4 Zr, and corners with 1 Ni and 6 In.", "The formation energy is relative to ferromagnetic fcc Ni, fcc In, ω-Zr (lower in r²SCAN+rVV10 than its usual form) and trigonal Te.", "No lower state came from starting with parallel or opposed spins."], "on_the_method": {"known_error": "On compounds with a large volume per atom in our tests, it missed measured formation enthalpies by 0.06 eV per atom and volumes by 1.7% on average. Its competing phases and elements may have used any of our builds. Put on one zero, their energies agreed within 0.13 meV per atom in nine of ten, but about one magnetic run in fifty ended in another state."}}, "run_times": {"relaxation_and_ground_state": ["The learned potential PET-OMat, first guess at the structure, which DFT may not use (12 atoms): 10 s on 4 vCPUs (AMD EPYC).", "r²SCAN+rVV10 single point (12 atoms, 32 k-points, spin-polarised): 20 s on 4 vCPUs (AMD EPYC).", "r²SCAN+rVV10 single point, 10 runs (light settings): from 7 s (12 atoms, 120 k-points) to 54 s (24 atoms, 60 k-points, spin-polarised) on 16 vCPUs (AMD EPYC), summing to 3.3 min.", "r²SCAN+rVV10 relaxation, 2 runs (12 atoms): 24 s (120 k-points, 8 steps) and 30 s (280 k-points, 4 steps) on 16 vCPUs (AMD EPYC).", "r²SCAN+rVV10 single point with band energies (12 atoms, 144 k-points, bands at 216 k-points): 25 s on 16 vCPUs (AMD EPYC).", "r²SCAN+rVV10 single point with density of states (12 atoms, 70 k-points, 560-point k-mesh for the density of states): 22 s on 16 vCPUs (AMD EPYC).", "r²SCAN+rVV10+SOC single point with density of states (12 atoms, 70 k-points, 560-point k-mesh for the density of states): 48 s on 16 vCPUs (AMD EPYC).", "Together these used 94 vCPU-minutes."]}}